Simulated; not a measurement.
{"formula": "Zn2GeO4", "space_group": "P4_122", "property": "large polarons", "method": {"name": "r²SCAN, by Fröhlich's model and Feynman's solution of it, from the band masses, the Born charges and the vibrations at Γ", "program": "dft", "known_error": "In our tests on six simple semiconductors and halides, the electrons' coupling lay within 20% of the value that follows from measurements in five (listed by Devreese, arXiv:cond-mat/0004497) and was half of it in CuCl (whose measured phonon we took from memory), and holes, edges of d or f bands and compounds of Pb, Bi or Po weren't tested."}, "notes": ["Masses are in electron masses, at the polar phonons' energy from each band edge, and α is the Fröhlich coupling. The model leaves out short-range forces, which can trap a carrier whatever its α.", "The remaining notes are on the crystal's structure and ground state.", "The gap of an oxide of Zn, Cd, In or tetravalent Sn in r²SCAN is often half the real one."], "structure": {"cell": {"a": 5.935, "c": 8.256}, "sites": [["Zn", "4a", 0, 0.2427, 0], ["Zn", "4c", 0.2513, 0.2513, 0.375], ["Ge", "4b", 0.5, 0.2476, 0], ["O", "8d", 0.0326, 0.271, 0.7466], ["O", "8d", 0.2707, 0.4816, 0.9805]], "relaxed_in": "r²SCAN", "starting_structure": "a calculated one from the Open Quantum Materials Database"}, "values": {"electron_frohlich_coupling": 1.17, "electron_polaron_binding_meV": 87, "electron_polaron_mass_m_e": 0.33, "hole_frohlich_coupling": 3.71, "hole_polaron_binding_meV": 285, "hole_polaron_mass_m_e": 8.1, "mean_longitudinal_polar_phonon_meV": 73}, "ground_state": {"method": "r²SCAN", "program": "dft", "energy_above_hull_meV_per_atom": 0, "magnetic_order": "none"}, "notes_on_the_results": {"notes": ["ε∞ is 3.93 and ε₀ is 11.0, and 1/ε∞ − 1/ε₀, as a mean over directions, is 0.164. The longitudinal polar modes that screen most lie between 53 and 87 meV.", "Electrons, at Γ: the conductivity mass is 0.27, and α uses ⟨√m⟩² = 0.27. Summed over the polar modes, α is 1.17, and with a mean phonon of 73 meV the length √(ħ/2mω) is 14.0 Å. The polaron is bound by 86.6 meV, and its mass is 0.33.", "Holes, at Z: the conductivity mass is 2.1, and α uses ⟨√m⟩² = 2.7, over 4 bands. Summed over the polar modes, α is 3.71, and with a mean phonon of 73 meV the length √(ħ/2mω) is 4.4 Å. The polaron is bound by 285 meV, and its mass is 8.1. With the band's anisotropy, the coupling is taken to add to the polaron's mass as α = 4.95 would in a round band. The bands' mixing, which is left out, would make the polaron heavier. By direction and band, the masses run from about 0.78 to 26 or more, so one mass stands for them only roughly. So heavy a carrier, with so short a length, may really be a small polaron, which this model doesn't describe."]}, "run_times": {"this_property": ["r²SCAN DFPT Γ-point phonons, permittivity and Born charges with their ground state (28 atoms, 64 k-points, further k-points of its own for the field's response): 2.4 min on 16 vCPUs (AMD EPYC).", "r²SCAN single point with band energies, 2 runs (28 atoms, 36 k-points, bands at 49 k-points): 16 to 20 s each on 16 vCPUs (AMD EPYC).", "r²SCAN single point with band energies (28 atoms, 36 k-points, bands at 18 k-points): 27 s on 4 vCPUs (AMD EPYC).", "Together these used 50 vCPU-minutes."]}}